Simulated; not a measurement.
{"formula": "MgGeP2", "space_group": "I-42d", "property": "vacancy", "of": {"defect": "Ge vacancy", "ends_as": "P on Ge's site beside a vacancy of P", "charge": 0}, "method": {"name": "r²SCAN supercell, relaxed in a fixed cell", "program": "dft", "known_error": "In 25 pure metals the vacancy's energy was 0.3 eV from the measured one on average and up to 1.1 eV off, and five vacancies other than O's in compounds with a gap were 0.2 to 1.1 eV too low; no alloy or metallic compound was checked, and of magnetic compounds only two oxides, whose O vacancies were 0.3 and 0.9 eV too high."}, "notes": ["It is in a supercell of 64 atoms that repeats every 11.5 Å.", "Only the neutral defect was calculated, though in a crystal with a gap a charged one may cost less.", "The remaining notes are on the crystal's structure and ground state.", "The gap in r²SCAN is typically 20 to 30% too narrow, by our tests."], "caution": "Some of these results are doubtful; see the notes after them.", "structure": {"cell": {"a": 5.765, "c": 10.616}, "sites": [["Mg", "4a", 0, 0, 0], ["Ge", "4b", 0, 0, 0.5], ["P", "8d", 0.2804, 0.25, 0.125]], "relaxed_in": "r²SCAN", "starting_structure": "a calculated one from the Materials Project"}, "values": {"formation_energy_with_its_atom_put_in_its_element_eV": 2.09, "element_as": "Ge (space group Fd-3m)", "change_of_net_moment_muB": 0.0}, "ground_state": {"method": "r²SCAN", "program": "dft", "energy_above_hull_meV_per_atom": 4, "magnetic_order": "none"}, "notes_on_the_results": {"notes": ["With no atom moved, it would take 5.57 eV in a run without spin, and perhaps far less with spin.", "Relaxing moves the nearest atoms: 4 P by between 2.20 Å inwards and 0.01 Å outwards. One P atom moves into the empty site and leaves its own, so the defect is an antisite beside a vacancy of P. The distances that shorten by 0.4 Å or more, to under 3.6 Å, are 3 P–P from 3.81 to 2.23 Å and 1 Ge–Mg from 3.92 to 3.26 Å.", "The crystal's gap in r²SCAN is 1.73 eV, and the vacancy leaves no level deep in it, and no free electrons or holes. Its filled levels lie up to about 0.1 eV above the valence band.", "A learned potential (PET-OMat) gave DFT its first guess. It also pushed the atoms around this vacancy to look for other minima, and the lowest that it reached in that way led DFT to the form that counts. Such a search can miss a still lower one. Four further starting structures for DFT had a new bond or two between the vacancy's anions. Those gave no clearly lower form. Also relaxed: the same site from a starting structure with bonded anions, 1.44 eV higher (its largest move is P's 1.59 Å and its shortest new contact is P–P at 2.21 Å); the same site from the undistorted crystal, 1.87 eV higher (its largest move is P's 0.78 Å and its shortest new contact is P–P at 2.30 Å).", "The crystal lies above a mixture that has elemental Ge, so Ge's chemical potential in it may be above the element's, which would raise the energy by as much."]}, "run_times": {"this_property": ["The learned potential PET-OMat, relaxations of a supercell with a vacancy (63 atoms, 1 defect position): 57 s on 16 vCPUs (AMD EPYC).", "r²SCAN relaxation in a fixed cell, 8 runs (9 k-points): from 36 s (63 atoms, 6 steps) to 2.4 min (63 atoms, 19 steps) on 16 vCPUs (AMD EPYC), summing to 9.7 min.", "r²SCAN single point, 16 runs (63 atoms): from 14 s (9 k-points) to 62 s (9 k-points, spin-polarised) on 16 vCPUs (AMD EPYC), summing to 11 min.", "r²SCAN single point, 2 runs (8 atoms): 7 s (72 k-points) and 8 s (128 k-points) on 4 vCPUs (AMD EPYC).", "Together these used 5.9 vCPU-hours.", "Its runs, timed or not, include those on the perfect crystal, but not any shared ones behind its element's energy."]}}